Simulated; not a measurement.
{"formula": "Ba8Rh2O", "space_group": "C2/m", "property": "electric field gradients and quadrupole couplings", "method": {"name": "r²SCAN+rVV10", "program": "dft", "known_error": "In our tests on 74 crystals, 83 quadrupole couplings of various elements lay typically 10% from the measured ones, and within 25% four times in five, though small ones can be far off."}, "notes": ["The gradients are for atoms at rest. Vzz is the tensor's principal value of largest size. A coupling is the size of eQVzz/h, for the isotope's tabulated quadrupole moment Q (Stone, IAEA, INDC(NDS)-0833, 2021). A site's number counts its element's sites in the structure's order."], "caution": "Some of these results are doubtful; see the notes after them.", "values": {"sites": {"Ba1": {"Vzz_1e21_V_per_m2": -6.17, "asymmetry": 0.03, "isotope": "137Ba", "quadrupole_coupling_size_MHz": 35.2, "highest_NQR_line_MHz": 17.6}, "Ba2": {"Vzz_1e21_V_per_m2": 2.52, "asymmetry": 0.29, "isotope": "137Ba", "quadrupole_coupling_size_MHz": 14.4, "highest_NQR_line_MHz": 7.3}, "Ba3": {"Vzz_1e21_V_per_m2": -10.4, "asymmetry": 0.38, "isotope": "137Ba", "quadrupole_coupling_size_MHz": 59.6, "highest_NQR_line_MHz": 30.5}, "Rh": {"Vzz_1e21_V_per_m2": 3.18, "asymmetry": 0.82}, "O": {"Vzz_1e21_V_per_m2": 0.85, "asymmetry": 0.13, "Vzz_axis": "at 81° to its shortest bond (to Ba)", "isotope": "17O", "quadrupole_coupling_size_MHz": 0.528, "highest_NQR_line_MHz": 0.158}}}, "structure": {"cell": {"a": 14.713, "b": 8.833, "c": 7.702, "beta": 107.72}, "sites": [["Ba", "4i", 0.1301, 0, 0.7818], ["Ba", "4i", 0.3679, 0, 0.2437], ["Ba", "8j", 0.1118, 0.2245, 0.2101], ["Rh", "4e", 0.25, 0.25, 0], ["O", "2a", 0, 0, 0]], "relaxed_in": "r²SCAN+rVV10", "starting_structure": "a calculated one from the Alexandria database"}, "ground_state": {"method": "r²SCAN+rVV10", "program": "dft", "energy_above_hull_meV_per_atom": 48, "magnetic_order": "none", "kind_of_order_is_decided_in_this_method": false}, "notes_on_the_results": {"notes": ["By Löwdin's projections, O's p orbital along the axis of Vzz holds 1.66 electrons, and the two across it 1.67 each on average. These counts move charge from anions to cations, so they compare only between sites with like neighbours, and to about 0.03 electron. In our tests an imbalance of under 0.2 electron followed the gradient poorly.", "At Ba1, Ba2, Ba3 and Rh, a coarser mesh of k-points may change the gradient by up to a quarter, or by 0.04 × 10²¹ V/m² where it is small.", "Where the asymmetry is near 1, Vzz's sign and axis say little.", "The remaining notes are on the crystal's structure and ground state.", "The crystal's relaxation began in space group C2 with 11 atoms in the primitive cell, and ended within 0.03 Å of the higher symmetry of space group C2/m.", "Another structure of this formula, one from Alexandria in space group C2/m too but with its atoms arranged differently, lies 6 meV per atom below the crystal.", "A rougher run with a net moment of 1 μB held in the primitive cell lay 5.5 meV per atom lower, so a state with moments probably lies lower."]}, "run_times": {"this_property": ["r²SCAN+rVV10 single point with electric field gradients, 2 runs (11 atoms): 34 s (196 k-points) and 58 s (448 k-points) on 16 vCPUs (AMD EPYC).", "r²SCAN+rVV10 single point (11 atoms, 196 k-points): 42 s on 16 vCPUs (AMD EPYC).", "Together these used 36 vCPU-minutes."]}}